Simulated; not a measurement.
{"formula": "CsCaSmCl6", "space_group": "P-31c", "property": "band gap", "method": {"name": "HSE06, without phonons or spin–orbit coupling", "program": "our DFT code"}, "notes": ["HSE06's band edges were sought on its k-mesh, at points where the ground state's bands lie at or near their edges, and where its own levels pointed to a narrower gap. So a place that symmetry doesn't fix is usually taken from those bands, and is only rough.", "Real 4f levels can lie within the gap, and absorb light below it.", "Coordinates of k are in the reciprocal axes of the conventional cell.", "The remaining notes are on the crystal's structure and ground state.", "Sm is calculated as trivalent, with its 4f electrons held in the core, so their moment and levels are left out. Its PAW file is pslibrary's, regenerated with an added f projector that was set by agreement with VASP.", "Sm's empty 4f level may really lie below the conduction band, and narrow the gap."], "values": {"band_gap_eV": 6.79, "gap_type": "indirect", "valence_top_at": "Γ", "conduction_bottom_at": "near k = (0.27, 0.27, 0.33)", "least_direct_gap_eV": 6.83, "least_direct_gap_at": "M"}, "structure": {"cell": {"a": 7.159, "c": 14.425}, "sites": [["Cs", "2b", 0, 0, 0], ["Ca", "2c", "1/3", "2/3", 0.25], ["Sm", "2d", "2/3", "1/3", 0.25], ["Cl", "12i", 0.0026, 0.3869, 0.6419]], "relaxed_in": "r²SCAN+rVV10", "starting_structure": "a calculated one from the Alexandria database"}, "ground_state": {"method": "r²SCAN+rVV10", "program": "our DFT code", "energy_above_hull_meV_per_atom": 58, "band_gap_eV": 5.9, "magnetic_order_without_4f_moments": "none"}, "notes_on_the_results": {"on_the_method": {"known_error": "In our tests on 19 halides to which it gave over 6 eV, HSE06 was 2 eV narrower than the measured gap on average."}}, "run_times": {"this_property": ["Our DFT code, HSE06 single point with band energies (18 atoms, 12 k-points, bands at 4 k-points): 2.5 min on 16 vCPUs (Intel Xeon)."]}}